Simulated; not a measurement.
{"material": "ZrRh₃ on Si(001)", "family": "metallic compounds on silicon and germanium", "design": {"semiconductor": "Si", "face": "(001)", "contact": "ZrRh3"}, "name": "ZrRh₃ on Si(001)", "semiconductor": "Si", "semiconductor_face": "(001)", "contact": "ZrRh3", "contact_structure": "relaxed from COD 1539035", "contact_space_group": "Pm-3m", "spin": "none, so any magnetic order is left out", "terminating_element": null, "segregated_element": null, "method": "Periodic cells of alternating semiconductor and contact, each with two interfaces and its own orientation of the contact, which takes the strain. The learned potential PET-MAD chose each cell's endings and arrangement. Our DFT code then relaxed all but the semiconductor's middle in r²SCAN (PAW, 480 eV). A barrier joins r²SCAN's Fermi level to the bulk's HSE06 band edges through the electrostatic potential in that middle, with spin–orbit coupling in the valence edge. It and the interface energy are means of the cell's two interfaces. The interface energy is against the bulk semiconductor and the strained contact, whose strain energy is the learned potential's, at the chemical potentials given, and against the pure element for any added atoms. A relaxation has settled once its forces are under 0.12 eV/Å and the next step promises under 0.03 eV, or once they are under 0.35 eV/Å and two steps have gained under 0.03 eV.", "check_against_measurements": {"summary": "This method failed its comparison with measurements on such contacts. Against published barriers of 12 compound contacts on Si and Ge, half of them sputtered nitrides and most with one reading, it was 0.30 eV off (root mean square). The difference between two contacts was 0.36 eV off, which is worse than the 0.26 eV of predicting none, and had the right sign in only 7 of 18 pairs that differ by 0.2 eV or more. Three of the nitrides, including the worst miss, had an amorphous layer at the interface, which the calculation lacks, but it fails without them too. SiGe and interface energies are unchecked. So these values are this method's, and aren't known to be a real contact's.", "properties": {}}, "notes": ["every interface is clean and at 0 K; the search lets the outer 3 to 4 Å of each crystal mix, which for a reactive metal can take up most or all of the contact, as that may be only 11 Å thick", "the search is short and can miss the lowest arrangement, and the barriers have no image lowering or band bending", "the k-mesh is shifted to leave out the zone's centre, so states at a band's very edge aren't sampled; a negative barrier means that the Fermi level lies in the band, and its size is rough", "VASP supplied the band edges' small steps from the k-mesh to the true extrema, and the spin–orbit shift"], "caution": "Some of these results are doubtful; see the notes after them.", "electron_barrier_eV": 0.46, "hole_barrier_eV": 0.66, "hse06_band_gap_eV": 1.12, "interface_energy_J_per_m2": -1.32, "values_are": "means over the cells", "cells_without_a_result": 0, "barrier_standard_error_eV": 0.14, "barrier_standard_error_is": "from the 0.14 eV by which such a contact's cells usually scatter", "chemical_potentials_against_the_elements_eV": {"Si": 0.0, "Zr": -1.49, "Rh": -0.5}, "cells": [{"contact_face": "(100)", "contact_strains_percent": [-2.1, -2.1], "area_angstrom2": 59.2, "formula": "Rh47Si75Zr12", "electron_barrier_eV": 0.46, "hole_barrier_eV": 0.66, "interface_energy_J_per_m2": -1.32, "depth_of_the_deepest_atom_whose_bonding_differs_from_the_bulks_angstrom": 5.4, "k_mesh": [4, 4, 1], "largest_force_eV_per_angstrom": 0.044, "relaxation_settled": true, "thickest_mixed_layer_angstrom": 3.6, "contact_atoms": 59, "contact_atoms_over_3.6_angstrom_from_the_semiconductors": 24, "structure_from_the_learned_potential": {"lattice_angstrom": [[7.693, 0.0, 0.0], [0.0, 7.693, 0.0], [3.496, 0.038, 38.224]], "species": ["Rh", "Si", "Si", "Si", "Rh", "Rh", "Rh", "Rh", "Rh", "Si", "Rh", "Si", "Si", "Si", "Rh", "Rh", "Rh", "Rh", "Si", "Si", "Si", "Si", "Si", "Si", "Si", "Si", "Si", "Si", "Si", "Si", "Si", "Si", "Si", "Si", "Si", "Si", "Si", "Si", "Si", "Si", "Si", "Si", "Si", "Si", "Si", "Si", "Si", "Si", "Si", "Si", "Si", "Si", "Si", "Si", "Si", "Si", "Si", "Si", "Si", "Si", "Si", "Si", "Si", "Si", "Si", "Si", "Si", "Si", "Si", "Si", "Si", "Si", "Si", "Si", "Si", "Si", "Rh", "Rh", "Si", "Si", "Si", "Si", "Rh", "Si", "Si", "Rh", "Rh", "Rh", "Rh", "Si", "Rh", "Si", "Si", "Si", "Rh", "Rh", "Rh", "Zr", "Zr", "Zr", "Zr", "Rh", "Rh", "Rh", "Rh", "Rh", "Rh", "Rh", "Rh", "Rh", "Zr", "Zr", "Zr", "Zr", "Rh", "Rh", "Rh", "Rh", "Rh", "Rh", "Rh", "Rh", "Rh", "Rh", "Rh", "Rh", "Zr", "Zr", "Zr", "Zr", "Rh", "Rh", "Rh", "Rh"], "cartesian_positions_angstrom": [[6.416, 3.839, -14.026], [2.28, 5.341, -13.76], [6.049, 7.685, -13.99], [2.284, 2.341, -13.758], [4.585, 1.86, -13.667], [4.583, 5.819, -13.665], [2.412, 7.687, -13.689], [0.064, 1.571, -13.397], [0.061, 6.109, -13.384], [0.592, 3.837, -12.561], [3.021, 3.842, -12.103], [5.4, 3.856, -12.024], [4.024, 0.004, -11.948], [0.004, 7.692, -11.596], [1.92, 1.44, -11.258], [1.923, 6.249, -11.252], [5.832, 6.128, -11.185], [5.837, 1.573, -11.194], [0.05, 5.058, -10.234], [0.051, 2.64, -10.226], [3.822, 2.518, -10.167], [3.821, 5.171, -10.164], [1.891, 1.894, -8.865], [1.889, 5.802, -8.865], [5.764, 1.929, -8.842], [5.763, 5.768, -8.839], [1.962, 3.849, -7.528], [5.817, 3.849, -7.491], [5.741, 7.696, -7.484], [1.89, 7.695, -7.477], [3.872, 3.847, -6.136], [3.824, 0.0, -6.117], [0.042, 3.847, -6.129], [-0.027, 0.001, -6.114], [3.846, 5.77, -4.76], [3.846, 1.923, -4.76], [0.0, 5.77, -4.76], [0.0, 1.923, -4.76], [5.77, 1.923, -3.4], [5.77, 5.77, -3.4], [1.923, 1.923, -3.4], [1.923, 5.77, -3.4], [5.77, 3.846, -2.04], [5.77, 7.693, -2.04], [1.923, 3.846, -2.04], [1.923, 7.693, -2.04], [0.0, 0.0, -0.68], [0.0, 3.846, -0.68], [3.846, 0.0, -0.68], [3.846, 3.846, -0.68], [0.0, 1.923, 0.68], [0.0, 5.77, 0.68], [3.846, 1.923, 0.68], [3.846, 5.77, 0.68], [1.923, 5.77, 2.04], [1.923, 1.923, 2.04], [5.77, 5.77, 2.04], [5.77, 1.923, 2.04], [1.923, 7.693, 3.4], [1.923, 3.846, 3.4], [5.77, 7.693, 3.4], [5.77, 3.846, 3.4], [3.846, 3.846, 4.76], [3.846, 0.0, 4.76], [0.0, 3.846, 4.76], [0.0, 0.0, 4.76], [3.94, 5.775, 6.155], [3.88, 1.912, 6.11], [7.645, 5.784, 6.081], [7.635, 1.917, 6.13], [2.001, 7.757, 8.633], [1.883, 5.615, 7.314], [5.739, 1.911, 7.569], [5.892, 5.745, 7.645], [1.922, 1.993, 7.355], [1.527, 5.714, 10.024], [3.718, 6.029, 8.87], [1.737, 3.823, 8.767], [5.849, 7.712, 9.003], [5.788, 3.814, 8.993], [0.269, 7.857, 10.338], [3.636, 3.707, 10.18], [2.299, 1.688, 10.459], [3.882, 7.671, 10.562], [7.779, 3.622, 10.41], [5.919, 0.512, 11.516], [5.657, 3.752, 11.537], [3.308, 5.607, 11.703], [0.306, 5.88, 11.97], [4.122, 1.996, 12.191], [0.272, 2.144, 12.216], [5.624, 6.006, 12.194], [1.958, 7.74, 12.348], [1.943, 3.799, 12.437], [2.333, 1.919, 14.065], [5.838, 1.977, 14.061], [2.026, 5.804, 14.212], [4.121, 7.59, 14.292], [4.092, 4.023, 14.306], [0.103, 7.814, 14.38], [0.118, 3.802, 14.434], [6.064, 5.793, 14.425], [2.151, 3.861, 16.237], [2.145, 7.735, 16.229], [5.955, 3.843, 16.303], [5.965, 7.75, 16.287], [0.254, 5.81, 16.317], [0.217, 1.946, 16.292], [4.042, 5.803, 16.278], [4.053, 1.95, 16.226], [0.22, 3.884, 18.29], [0.23, 7.716, 18.294], [4.05, 3.862, 18.304], [4.036, 7.738, 18.285], [2.157, 5.79, 18.294], [2.144, 1.962, 18.274], [5.97, 5.796, 18.277], [5.974, 1.953, 18.281], [2.143, 3.876, 20.349], [2.146, 7.721, 20.296], [5.985, 3.878, 20.296], [5.964, 7.721, 20.244], [0.232, 5.785, 20.277], [0.232, 1.966, 20.273], [4.049, 5.798, 20.322], [4.046, 1.953, 20.32], [0.217, 3.876, 22.299], [0.111, 7.725, 22.172], [4.077, 3.879, 22.276], [4.074, 7.719, 22.287], [2.118, 5.887, 22.369], [2.12, 1.868, 22.365], [5.999, 5.788, 22.231], [5.994, 1.965, 22.23]]}, "structure_relaxed_in_r2scan": {"lattice_angstrom": [[7.693, 0.0, 0.0], [0.0, 7.693, 0.0], [3.523, 0.035, 38.167]], "species": ["Rh", "Si", "Si", "Si", "Rh", "Rh", "Rh", "Rh", "Rh", "Si", "Rh", "Si", "Si", "Si", "Rh", "Rh", "Rh", "Rh", "Si", "Si", "Si", "Si", "Si", "Si", "Si", "Si", "Si", "Si", "Si", "Si", "Si", "Si", "Si", "Si", "Si", "Si", "Si", "Si", "Si", "Si", "Si", "Si", "Si", "Si", "Si", "Si", "Si", "Si", "Si", "Si", "Si", "Si", "Si", "Si", "Si", "Si", "Si", "Si", "Si", "Si", "Si", "Si", "Si", "Si", "Si", "Si", "Si", "Si", "Si", "Si", "Si", "Si", "Si", "Si", "Si", "Si", "Rh", "Rh", "Si", "Si", "Si", "Si", "Rh", "Si", "Si", "Rh", "Rh", "Rh", "Rh", "Si", "Rh", "Si", "Si", "Si", "Rh", "Rh", "Rh", "Zr", "Zr", "Zr", "Zr", "Rh", "Rh", "Rh", "Rh", "Rh", "Rh", "Rh", "Rh", "Rh", "Zr", "Zr", "Zr", "Zr", "Rh", "Rh", "Rh", "Rh", "Rh", "Rh", "Rh", "Rh", "Rh", "Rh", "Rh", "Rh", "Zr", "Zr", "Zr", "Zr", "Rh", "Rh", "Rh", "Rh"], "cartesian_positions_angstrom": [[6.456, 3.839, -14.004], [2.298, 5.33, -13.723], [6.053, 7.679, -14.036], [2.306, 2.351, -13.724], [4.6, 1.862, -13.658], [4.593, 5.81, -13.65], [2.463, 7.688, -13.698], [0.074, 1.529, -13.413], [0.074, 6.142, -13.4], [0.589, 3.828, -12.428], [3.1, 3.844, -12.087], [5.438, 3.855, -12.01], [3.994, -0.0, -11.905], [0.004, 7.692, -11.568], [1.869, 1.475, -11.28], [1.887, 6.233, -11.277], [5.854, 6.122, -11.191], [5.851, 1.581, -11.195], [0.033, 5.063, -10.155], [0.027, 2.636, -10.143], [3.811, 2.445, -10.191], [3.814, 5.243, -10.188], [1.901, 1.895, -8.855], [1.901, 5.799, -8.857], [5.723, 1.922, -8.841], [5.727, 5.772, -8.84], [1.967, 3.848, -7.518], [5.795, 3.847, -7.496], [5.739, 7.693, -7.483], [1.89, 7.693, -7.468], [3.868, 3.847, -6.131], [3.823, 0.0, -6.115], [0.032, 3.846, -6.144], [-0.03, 0.0, -6.114], [3.846, 5.77, -4.76], [3.846, 1.923, -4.76], [0.0, 5.77, -4.76], [0.0, 1.923, -4.76], [5.77, 1.923, -3.4], [5.77, 5.77, -3.4], [1.923, 1.923, -3.4], [1.923, 5.77, -3.4], [5.77, 3.846, -2.04], [5.77, 7.693, -2.04], [1.923, 3.846, -2.04], [1.923, 7.693, -2.04], [0.0, 0.0, -0.68], [0.0, 3.846, -0.68], [3.846, 0.0, -0.68], [3.846, 3.846, -0.68], [0.0, 1.923, 0.68], [0.0, 5.77, 0.68], [3.846, 1.923, 0.68], [3.846, 5.77, 0.68], [1.923, 5.77, 2.04], [1.923, 1.923, 2.04], [5.77, 5.77, 2.04], [5.77, 1.923, 2.04], [1.923, 7.693, 3.4], [1.923, 3.846, 3.4], [5.77, 7.693, 3.4], [5.77, 3.846, 3.4], [3.846, 3.846, 4.76], [3.846, 0.0, 4.76], [0.0, 3.846, 4.76], [0.0, 0.0, 4.76], [3.912, 5.781, 6.18], [3.904, 1.912, 6.11], [7.603, 5.782, 6.09], [7.663, 1.93, 6.138], [2.012, 7.671, 8.625], [1.821, 5.544, 7.328], [5.766, 1.955, 7.573], [5.879, 5.814, 7.688], [1.961, 1.921, 7.376], [1.45, 5.683, 9.986], [3.659, 5.871, 8.813], [1.576, 3.726, 8.768], [5.986, 7.795, 9.019], [5.708, 3.85, 8.994], [0.305, 7.892, 10.384], [3.573, 3.675, 10.167], [2.338, 1.602, 10.423], [3.947, 7.613, 10.465], [7.686, 3.684, 10.446], [5.932, 0.492, 11.549], [5.629, 3.756, 11.574], [3.26, 5.574, 11.651], [0.298, 5.916, 11.997], [4.122, 1.947, 12.172], [0.279, 2.156, 12.178], [5.562, 6.013, 12.174], [2.02, 7.749, 12.336], [1.975, 3.757, 12.403], [2.314, 1.919, 14.032], [5.918, 1.983, 14.043], [2.058, 5.806, 14.168], [4.143, 7.616, 14.276], [4.103, 3.998, 14.285], [0.116, 7.801, 14.35], [0.147, 3.831, 14.419], [6.08, 5.792, 14.37], [2.162, 3.871, 16.202], [2.154, 7.738, 16.166], [5.97, 3.85, 16.265], [5.982, 7.752, 16.241], [0.262, 5.813, 16.279], [0.235, 1.952, 16.24], [4.053, 5.806, 16.229], [4.06, 1.958, 16.167], [0.229, 3.888, 18.25], [0.248, 7.715, 18.255], [4.064, 3.857, 18.271], [4.042, 7.743, 18.234], [2.163, 5.789, 18.26], [2.146, 1.961, 18.224], [5.982, 5.796, 18.243], [5.996, 1.956, 18.244], [2.146, 3.872, 20.314], [2.158, 7.723, 20.257], [6.002, 3.881, 20.274], [5.969, 7.722, 20.216], [0.238, 5.785, 20.247], [0.239, 1.968, 20.234], [4.06, 5.798, 20.283], [4.056, 1.955, 20.285], [0.238, 3.873, 22.228], [0.129, 7.728, 22.09], [4.094, 3.882, 22.192], [4.078, 7.719, 22.202], [2.13, 5.861, 22.332], [2.138, 1.893, 22.326], [6.009, 5.798, 22.226], [6.005, 1.961, 22.224]]}}], "notes_on_the_results": {"notes": ["the chemical potentials given are in the middle of the range that the two crystals allow; the search could add or remove atoms at those, as if from a reservoir, and the interface energy includes what that gained; had the two crystals been their only source, with pure elements left over, the same cells would give about −0.6 J/m², or less if those elements reacted in turn", "in its cell the two crystals have mixed, so the interface isn't abrupt: the barrier there is that of the mixed layer found, and not of the contact's own crystal and face, and the interface energy includes the heat of that reaction, as far as this thin cell and short search let it go"]}, "run_times": ["structure search with the learned potential PET-MAD, 3 runs (134 to 180 atoms): 596 to 1,007 s each on 16 vCPUs (AMD EPYC, Intel Xeon).", "r²SCAN relaxation in our DFT code (134 atoms): 133 s on 16 vCPUs (AMD EPYC).", "r²SCAN single point in our DFT code (134 atoms): 600 s on 16 vCPUs (AMD EPYC)."]}